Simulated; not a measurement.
{"material": "amorphous SiO₂/largely crystalline HfO₂ with an oxide layer of 50% Ba and 50% Tl, at 10.9×10¹⁴ cations/cm²", "family": "thinner and thicker dipole layers between amorphous silica and largely crystalline hafnia", "design": {"dopant": "Tl", "codopant": "Ba", "share": 50, "cations": 12}, "added_cations_1e14_per_cm2": {"Ba": 5.44, "Tl": 5.44}, "method": "Learned potentials made this structure. NEP89 quenched the two films, and PET-MAD relaxed them, and then, with every mass set to 25 u, melted the middle of the stack at 5000 K, held it at 3200 K for 4.5 ps, cooled it to 1400 K in 9 ps and then to 100 K, and relaxed it. r²SCAN at 500 eV (PAW, Γ point, dipole correction) then relaxed it for up to 12 steps, towards 0.12 eV/Å. Atoms tagged 0 stayed where the potentials put them, and those tagged 2 moved as one body. The undoped stacks' and crystalline oxides' values were calculated beforehand in the DFT code, with the same PAW files. A threshold shift is the vacuum step of a blank, which is the same stack with a layer of HfO₂, less this stack's. The blank's layer has as many cations as this one. What HSE06 adds to the blank is taken from a blank with eight. No cell was tested for whether bonds still join the silica to the hafnia.", "check_against_measurements": "At this dose the method failed its check. With La, Al and Y, mean shifts from the blank were 0.37 V off, where predicting no shift gives 0.29, though the three came out in the measured order. From the stack with no layer, which wasn't the check's zero, they were 0.20 V off. The measured values were interpolated or scaled from other doses, and the other elements and quantities are unchecked at this one. No measured shift was compared for Ba. No measured shift was compared for Tl.", "limits": "There is no silicon channel, gate metal or fixed charge, and the layer was put at the interface by hand. The potentials have no explicit long-range electrostatics. PET-MAD's energies favour large dipoles more than r²SCAN's do, so it probably exaggerates differences between layers. The slab's free faces can set its gap. The melt's height is fixed by an assumed volume for each oxide, which the added thickness mostly repeats.", "note": "This is one small glass. Its step scatters from glass to glass by 0.6 to 1.2 V, depending on the layer, so only the mean of many is a prediction. A state's shares are as the DFT code divides it among the atoms, and another division would give other shares.", "zero_of_the_shifts": "The blank only adds HfO₂ to HfO₂, which should shift nothing, yet its vacuum step lies 0.41 ± 0.05 V from that of the stack with no layer, for an unknown cause. So the zero of these shifts is unsure by about that much, and those from the blank were mostly more negative than the measured ones.", "threshold_shift_of_all_cells_V": {"mean": -1.543, "standard_error": 0.081, "cells": 124, "mean_from_the_stack_with_no_layer": -1.138}, "r2SCAN": {"vacuum_step_hafnia_less_silica_eV": 0.129, "slab_gap_eV": 3.005, "highest_filled_state_shares": {"O": 0.68, "Si": 0.01, "Hf": 0.02, "Ba": 0.02, "Tl": 0.27}, "lowest_empty_state_shares": {"O": 0.5, "Si": 0.2, "Hf": 0.01, "Ba": 0.05, "Tl": 0.24}, "threshold_shift_V": -1.486, "largest_force_left_eV_per_angstrom": 0.052, "dopants": {"Ba": {"effective_coordination_number": 5.43, "oxygen_bond_angstrom": 2.742, "share_of_its_oxygens_on_Si": 0.39, "share_of_its_oxygens_on_Hf": 0.65}, "Tl": {"effective_coordination_number": 3.09, "oxygen_bond_angstrom": 2.544, "share_of_its_oxygens_on_Si": 0.47, "share_of_its_oxygens_on_Hf": 0.59}}, "Si_O_Si_bridges": 43, "oxygens_on_one_Si": 9, "O_O_bonds": 0}, "structure_from_the_learned_potentials": {"cell_angstrom": [10.5, 10.5, 31.0], "elements": "O Si O Si O O O Si Si Si Si O O O O O O O Si O O O O O O O O Si Si O O O Si Si Si Si O O O O O Si O Si Si O O Si O O O Si Si Si O O Si O O O O O O O O O O Si Si O O Si O O O O Hf O Hf O Hf O O O O O O O Hf O O O O Hf O Hf Hf Hf Hf Hf O O O O O O O O Hf Hf O O O O O O O O Hf Hf O O Hf O Hf O O Hf O Hf O Hf O O Hf O Hf O Hf Hf O Hf O O Ba Ba O O O O Tl O Ba Tl Ba Tl Tl Tl O O O Tl Ba Ba O", "tags": "111000110111011110001100110111010010110011110001111000000001000001000001122112111111121221121221221122221211112111222112122222222112112122121122111111111111111111111", "positions_angstrom": [[4.322, 7.512, 15.642], [3.921, 2.858, 11.852], [6.387, 2.674, 9.706], [8.991, 2.382, 6.54], [5.299, 9.043, 7.439], [9.316, 6.219, 5.454], [4.371, 1.919, 13.104], [9.034, 2.229, 11.677], [4.609, 7.704, 8.022], [1.234, 3.955, 11.295], [6.653, 3.87, 10.751], [3.328, 1.852, 10.712], [9.418, 9.768, 7.802], [0.066, 2.836, 11.347], [7.092, 5.285, 10.005], [2.256, 7.544, 10.049], [3.976, 5.447, 9.818], [3.86, 3.095, 8.328], [1.38, 1.75, 6.899], [6.755, 5.609, 5.447], [2.546, 3.654, 12.309], [1.918, 10.152, 10.553], [10.026, 8.776, 5.453], [5.055, 3.831, 6.188], [6.73, 6.745, 14.677], [8.551, 1.329, 10.356], [8.08, 2.36, 7.894], [3.689, 6.908, 10.514], [10.107, 6.471, 11.628], [8.83, 6.696, 12.513], [10.437, 7.407, 7.652], [9.13, 1.521, 13.085], [5.292, 5.45, 6.12], [2.692, 6.386, 6.471], [2.643, 0.826, 9.624], [8.342, 5.941, 9.08], [3.96, 6.899, 12.062], [9.679, 5.926, 10.085], [0.071, 2.704, 6.812], [8.96, 0.892, 5.836], [1.844, 4.087, 9.816], [3.899, 0.361, 13.285], [0.672, 5.278, 12.057], [1.257, 8.648, 10.688], [9.948, 10.167, 6.303], [8.339, 5.241, 7.639], [8.464, 3.611, 5.621], [7.468, 1.592, 9.161], [0.671, 7.793, 11.975], [2.419, 0.198, 13.704], [7.913, 3.467, 11.697], [4.161, 2.634, 6.805], [5.199, 0.071, 7.954], [8.218, 5.172, 6.02], [0.951, 0.298, 6.301], [2.693, 2.35, 6.134], [10.4, 7.28, 6.021], [2.547, 5.174, 7.564], [3.906, 0.121, 8.932], [10.329, 8.83, 9.969], [8.208, 7.57, 8.921], [5.4, 6.366, 7.487], [3.919, 6.022, 5.437], [6.625, 0.3, 8.662], [1.715, 1.569, 8.462], [5.202, 3.844, 11.569], [4.995, 1.237, 6.828], [9.597, 8.398, 8.652], [3.162, 4.442, 8.892], [3.12, 7.67, 7.365], [1.366, 6.71, 5.619], [5.931, 7.602, 15.83], [6.926, 3.858, 17.693], [1.768, 9.74, 25.559], [1.769, 6.242, 25.563], [0.263, 2.757, 21.798], [4.644, 4.572, 21.361], [1.766, 2.74, 25.559], [0.55, 1.31, 18.153], [8.862, 4.528, 19.528], [6.15, 0.975, 21.168], [7.872, 6.212, 21.832], [6.559, 1.344, 19.203], [5.636, 8.113, 19.985], [9.552, 2.738, 17.346], [4.173, 4.492, 23.55], [1.011, 5.791, 18.97], [9.422, 4.498, 23.548], [2.918, 7.991, 25.135], [1.713, 0.687, 19.676], [7.97, 10.08, 21.164], [9.426, 7.99, 23.55], [3.0, 5.907, 21.065], [2.915, 0.99, 25.132], [6.693, 0.993, 23.746], [1.456, 4.512, 20.536], [0.332, 9.74, 24.03], [5.583, 6.242, 24.034], [3.984, 7.812, 21.169], [7.128, 8.05, 21.315], [9.419, 0.997, 23.547], [1.448, 4.492, 23.745], [9.459, 9.744, 25.498], [9.457, 2.745, 25.499], [3.052, 7.947, 19.328], [9.46, 6.242, 25.505], [5.652, 9.599, 21.992], [1.116, 3.296, 18.882], [0.045, 4.653, 17.587], [8.858, 4.621, 21.584], [6.697, 4.493, 23.744], [1.009, 4.739, 15.886], [3.104, 3.342, 20.79], [4.273, 0.838, 20.505], [4.169, 0.992, 23.549], [7.02, 6.242, 25.562], [4.21, 9.743, 25.507], [9.368, 1.167, 19.405], [8.052, 2.729, 18.905], [8.164, 0.992, 25.131], [0.142, 5.653, 21.653], [4.21, 6.24, 25.503], [8.169, 7.991, 25.133], [1.452, 7.991, 23.743], [2.915, 4.49, 25.133], [7.016, 2.744, 25.56], [6.7, 7.99, 23.745], [5.579, 2.743, 24.033], [7.018, 9.741, 25.56], [9.485, 1.028, 21.397], [8.158, 7.491, 19.591], [5.58, 9.741, 24.034], [8.032, 2.599, 21.169], [5.386, 6.455, 21.984], [0.33, 2.742, 24.03], [5.754, 4.911, 19.759], [8.167, 4.492, 25.133], [1.444, 0.991, 23.743], [2.505, 0.685, 21.459], [0.332, 6.243, 24.034], [5.541, 2.779, 21.955], [7.303, 5.829, 18.583], [4.175, 7.998, 23.552], [4.206, 2.742, 25.502], [2.508, 6.478, 14.236], [3.99, 2.437, 18.443], [4.76, 7.809, 9.643], [0.365, 10.168, 21.883], [5.099, 9.894, 13.102], [8.887, 5.784, 17.177], [4.306, 9.508, 18.267], [2.772, 9.314, 21.658], [7.899, 9.587, 18.115], [7.64, 4.245, 15.396], [6.464, 7.684, 12.292], [9.106, 7.359, 15.093], [3.556, 6.066, 17.97], [6.97, 0.708, 14.609], [6.625, 9.092, 15.868], [6.271, 6.939, 17.317], [1.912, 1.387, 16.687], [1.689, 9.435, 16.148], [0.544, 8.124, 20.115], [0.786, 2.346, 14.592], [10.389, 9.991, 17.557]]}, "structure_after_r2SCAN": {"cell_angstrom": [10.5, 10.5, 31.0], "elements": "O Si O Si O O O Si Si Si Si O O O O O O O Si O O O O O O O O Si Si O O O Si Si Si Si O O O O O Si O Si Si O O Si O O O Si Si Si O O Si O O O O O O O O O O Si Si O O Si O O O O Hf O Hf O Hf O O O O O O O Hf O O O O Hf O Hf Hf Hf Hf Hf O O O O O O O O Hf Hf O O O O O O O O Hf Hf O O Hf O Hf O O Hf O Hf O Hf O O Hf O Hf O Hf Hf O Hf O O Ba Ba O O O O Tl O Ba Tl Ba Tl Tl Tl O O O Tl Ba Ba O", "tags": "111000110111011110001100110111010010110011110001111000000001000001000001122112111111121221121221221122221211112111222112122222222112112122121122111111111111111111111", "positions_angstrom": [[4.587, 7.421, 15.33], [3.926, 2.867, 11.854], [6.39, 2.658, 9.709], [8.991, 2.382, 6.54], [5.299, 9.043, 7.439], [9.316, 6.219, 5.454], [4.334, 1.95, 13.131], [9.051, 2.174, 11.636], [4.609, 7.704, 8.022], [1.23, 3.947, 11.282], [6.674, 3.856, 10.752], [3.341, 1.854, 10.713], [9.418, 9.768, 7.802], [0.089, 2.797, 11.364], [7.11, 5.255, 9.987], [2.284, 7.551, 10.023], [3.985, 5.446, 9.801], [3.86, 3.095, 8.328], [1.38, 1.75, 6.899], [6.755, 5.609, 5.447], [2.557, 3.682, 12.277], [1.923, 10.155, 10.534], [10.026, 8.776, 5.453], [5.055, 3.831, 6.188], [6.808, 6.188, 14.534], [8.586, 1.307, 10.296], [8.08, 2.36, 7.894], [3.711, 6.911, 10.502], [10.119, 6.473, 11.57], [8.812, 6.73, 12.383], [10.437, 7.407, 7.652], [9.103, 1.359, 12.983], [5.292, 5.45, 6.12], [2.692, 6.386, 6.471], [2.648, 0.829, 9.631], [8.342, 5.941, 9.08], [3.98, 6.886, 12.041], [9.717, 5.909, 10.018], [0.071, 2.704, 6.812], [8.96, 0.892, 5.836], [1.836, 4.074, 9.796], [3.924, 0.364, 13.209], [0.654, 5.267, 12.017], [1.283, 8.645, 10.678], [9.948, 10.167, 6.303], [8.339, 5.241, 7.639], [8.464, 3.611, 5.621], [7.469, 1.587, 9.154], [0.692, 7.775, 11.936], [2.431, 0.111, 13.503], [7.948, 3.422, 11.665], [4.161, 2.634, 6.805], [5.199, 0.071, 7.954], [8.218, 5.172, 6.02], [0.951, 0.298, 6.301], [2.693, 2.35, 6.134], [10.4, 7.28, 6.021], [2.547, 5.174, 7.564], [3.906, 0.121, 8.932], [10.367, 8.836, 9.937], [8.208, 7.57, 8.921], [5.4, 6.366, 7.487], [3.919, 6.022, 5.437], [6.625, 0.3, 8.662], [1.715, 1.569, 8.462], [5.222, 3.829, 11.564], [4.995, 1.237, 6.828], [9.597, 8.398, 8.652], [3.162, 4.442, 8.892], [3.12, 7.67, 7.365], [1.366, 6.71, 5.619], [6.172, 7.27, 15.581], [7.164, 3.715, 17.399], [1.951, 9.57, 25.242], [1.952, 6.072, 25.247], [0.414, 2.627, 21.492], [4.841, 4.396, 21.064], [1.949, 2.57, 25.243], [0.773, 1.144, 17.912], [9.097, 4.342, 19.21], [6.356, 0.797, 20.852], [8.065, 5.991, 21.472], [6.769, 1.152, 18.876], [5.867, 7.933, 19.674], [9.783, 2.545, 17.048], [4.356, 4.322, 23.233], [1.226, 5.639, 18.686], [9.605, 4.328, 23.232], [3.102, 7.821, 24.818], [1.953, 0.56, 19.402], [8.161, 9.911, 20.874], [9.609, 7.82, 23.233], [3.218, 5.743, 20.746], [3.098, 0.82, 24.815], [6.876, 0.823, 23.43], [1.665, 4.353, 20.266], [0.516, 9.57, 23.713], [5.766, 6.072, 23.717], [4.208, 7.675, 20.88], [7.334, 7.861, 21.03], [9.602, 0.827, 23.23], [1.631, 4.322, 23.428], [9.642, 9.574, 25.181], [9.64, 2.575, 25.183], [3.275, 7.819, 19.027], [9.644, 6.072, 25.189], [5.829, 9.402, 21.671], [1.298, 3.131, 18.62], [0.213, 4.498, 17.363], [9.079, 4.413, 21.273], [6.88, 4.323, 23.427], [1.178, 4.552, 15.667], [3.295, 3.156, 20.528], [4.487, 0.644, 20.194], [4.352, 0.822, 23.233], [7.203, 6.072, 25.246], [4.393, 9.573, 25.191], [9.568, 0.968, 19.102], [8.255, 2.539, 18.589], [8.347, 0.822, 24.815], [0.345, 5.499, 21.359], [4.393, 6.07, 25.186], [8.352, 7.821, 24.817], [1.636, 7.821, 23.427], [3.098, 4.32, 24.817], [7.2, 2.574, 25.244], [6.883, 7.82, 23.429], [5.762, 2.573, 23.717], [7.202, 9.571, 25.243], [9.668, 0.848, 21.097], [8.395, 7.345, 19.307], [5.764, 9.571, 23.718], [8.212, 2.415, 20.83], [5.594, 6.295, 21.671], [0.513, 2.572, 23.714], [5.952, 4.726, 19.46], [8.35, 4.322, 24.816], [1.627, 0.821, 23.426], [2.735, 0.527, 21.194], [0.515, 6.073, 23.717], [5.738, 2.603, 21.632], [7.519, 5.659, 18.345], [4.358, 7.828, 23.236], [4.39, 2.572, 25.185], [2.637, 6.276, 14.195], [4.178, 2.234, 18.165], [4.777, 7.806, 9.63], [0.568, 10.018, 21.561], [5.178, 9.976, 13.003], [9.078, 5.661, 16.919], [4.591, 9.281, 17.934], [2.979, 9.156, 21.374], [8.127, 9.379, 17.823], [7.93, 4.098, 15.088], [6.442, 7.698, 12.466], [9.313, 7.277, 14.93], [3.745, 5.886, 17.784], [7.108, 0.592, 14.493], [7.083, 8.641, 15.322], [6.454, 6.83, 17.133], [2.13, 1.206, 16.429], [1.913, 9.287, 15.913], [0.75, 7.966, 19.834], [0.8, 2.205, 14.48], [10.622, 9.802, 17.312]]}, "run_times": ["melt and quench of 2 cells with the learned potential PET-MAD, 64 runs (165 atoms): 3,746 to 5,618 s each on 4 vCPUs (AMD EPYC).", "r²SCAN relaxation, 124 runs (165 atoms): 135 to 843 s each on 16 vCPUs (AMD EPYC, Intel Xeon).", "HSE06 single point, 4 runs (165 atoms): 507 to 550 s each on 16 vCPUs (AMD EPYC)."]}